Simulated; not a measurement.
{"formula": "GeAsTe2", "space_group": "Pmmm", "property": "Bader charges", "method": {"name": "r²SCAN+rVV10, with Bader's analysis of the density", "program": "our DFT code", "known_error": "In our tests on over 100 crystals, our DFT code's and VASP's mean charges of an element differed by 0.01 e in the median, and by about 0.3 e at most, in perchlorates, where our DFT code's match a calculation with all the electrons."}, "notes": ["Sites are numbered by element in the order of the structure's list, and are given only where an element's atoms differ by 0.05 e or more.", "A Bader charge is not an oxidation state: in a salt it's usually smaller, and in an alloy it also counts how the atoms share the space.", "Our own script averages the atoms' charges, and gives any maximum of the density on a bond between two like atoms of a non-metal or metalloid to those atoms.", "Electrons between the atoms, as in an electride, count as an atom's unless the density has a maximum there.", "The values leave out spin–orbit coupling."], "structure": {"cell": {"a": 4.137, "b": 4.186, "c": 5.913}, "sites": [["Ge", "1a", 0, 0, 0], ["As", "1h", 0.5, 0.5, 0.5], ["Te", "1c", 0, 0, 0.5], ["Te", "1f", 0.5, 0.5, 0]], "relaxed_in": "r²SCAN+rVV10", "starting_structure": "a calculated one from the Alexandria database"}, "values": {"mean_charges_e": {"Ge": 0.37, "As": -0.05, "Te": -0.16}, "charges_of_unlike_sites_e": {"Te1": -0.09, "Te2": -0.23}, "mean_basin_volumes_Å3": {"Ge": 19.9, "As": 22.6, "Te": 30.0}}, "ground_state": {"method": "r²SCAN+rVV10", "program": "our DFT code", "energy_above_hull_meV_per_atom": 109, "magnetic_order": "none"}, "notes_on_the_results": {"notes": ["The remaining notes are on the crystal's structure and ground state.", "The crystal's structure is within 0.1 Å of space group P4/mmm.", "The crystal's relaxation began in space group Pmm2 with 4 atoms in the primitive cell, and ended within 0.03 Å of the higher symmetry of space group Pmmm."]}, "run_times": {"this_property": ["Our DFT code, r²SCAN+rVV10 single point with Bader charges (4 atoms, 2,106 k-points): 15 s on 16 vCPUs (AMD EPYC)."]}}